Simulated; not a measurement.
{"formula": "C6H12F6O8S4Sr", "space_group": "C2/c", "property": "relaxed structure and formation energy", "method": {"name": "r²SCAN+rVV10", "program": "dft", "known_error": "On molecular and organic crystals with hydrogen in our tests, none with a Hubbard U, it put 14 formation energies 0.1 eV per atom below their measured enthalpies, and made volumes 5% too small, on average. Its competing phases and elements may have used any of our builds. Put on one zero, their energies agreed within 0.13 meV per atom in nine of ten, but about one magnetic run in fifty ended in another state."}, "notes": ["The hull is built from a list of measured and predicted phases of these elements, in the same method. Most of those were relaxed by a learned potential and then loosely by DFT, which in a few left the potential's cell as it was.", "The formation energy leaves out zero-point energy, which matters with so much hydrogen.", "An organic compound can lie far above the hull and still keep, since its bonds change only over high barriers.", "The groups are judged by their atoms' distances, and leave out bonds to metals.", "A label such as H1 counts that element's sites, in the structure's order.", "Our list of phases has no other structure of this formula, so none was compared.", "The gap in r²SCAN+rVV10 is typically 20 to 30% too narrow, by our tests."], "caution": "Some of these results are doubtful; see the notes after them.", "values": {"formation_energy_eV_per_atom": -1.044, "energy_above_hull_meV_per_atom": 265, "cohesive_energy_eV_per_atom": 4.2, "band_gap_eV": 5.75, "gap_is_direct": true, "least_direct_gap_eV": 5.75, "density_g_per_cm3": 2.19, "volume_Å3_per_atom": 11.11, "magnetic_order": "none", "covalent_groups_of_non_metals_per_formula_unit": {"C2H6OS": 2, "CF3O3S": 2}, "dimensions_of_bonding": 1, "is_polar": false, "nearest_neighbours_Å": {"H–C": 1.09, "C–F": 1.33, "O–S": 1.45, "Sr–O": 2.57}, "neighbours": {"Sr": "8 O at 2.57 to 2.62 Å", "H1, H2, H3, H4, H5 and H6": "1 C at 1.09 Å", "C1": "3 F (1 at 1.33 and 2 at 1.34 Å) and 1 S at 1.85 Å", "C2 and C3": "3 H at 1.09 Å and 1 S at 1.78 to 1.79 Å", "O1 and O2": "1 S at 1.45 to 1.46 Å and 1 Sr at 2.57 to 2.58 Å", "O3": "1 S at 1.53 Å and 2 Sr at 2.61 and 2.62 Å", "O4": "1 S at 1.45 Å", "S1": "3 O (2 at 1.45 and 1 at 1.46 Å) and 1 C at 1.85 Å", "S2": "1 O at 1.53 Å and 2 C at 1.78 and 1.79 Å", "F1, F2 and F3": "1 C at 1.33 to 1.34 Å"}, "lowest_mixture_of_other_formulas": [{"formula": "(H3O)F", "space_group": "Pnma", "share_of_atoms": 0.54, "formation_energy_eV_per_atom": -1.363, "structure_is_from": "the Materials Project"}, {"formula": "CO2", "space_group": "Pa-3", "share_of_atoms": 0.162, "formation_energy_eV_per_atom": -1.384, "structure_is_from": "the Materials Project"}, {"formula": "C", "share_of_atoms": 0.108}, {"formula": "S", "share_of_atoms": 0.108}, {"formula": "SrF2", "space_group": "Fm-3m", "share_of_atoms": 0.081, "formation_energy_eV_per_atom": -4.284, "structure_is_from": "the Materials Project"}], "energy_above_that_mixture_meV_per_atom": 265}, "measured": ["Measured at 143 K: a = 19.813 Å, b = 11.577 Å, c = 8.422 Å and β = 111.85° (Moreau et al., The Journal of Physical Chemistry A, 2002; COD 1507422). The relaxed volume is 8.3% smaller. In the measured cell, the relaxed fractional coordinates put the farthest atom 0.49 Å from its measured place.", "Measured: volume 12.12 Å³/atom (143 K, diffraction)."], "structure": {"cell": {"a": 19.168, "b": 11.027, "c": 8.392, "beta": 112.03}, "sites": [["Sr", "4e", 0, 0.0114, 0.25], ["H", "8f", 0.092, 0.3111, 0.6635], ["H", "8f", 0.1077, 0.2889, 0.4676], ["H", "8f", 0.1816, 0.1163, 0.4138], ["H", "8f", 0.1843, 0.3338, 0.6628], ["H", "8f", 0.2243, 0.0026, 0.0664], ["H", "8f", 0.2379, 0.3521, 0.3957], ["C", "8f", 0.1036, 0.388, 0.0491], ["C", "8f", 0.1321, 0.2825, 0.6075], ["C", "8f", 0.2111, 0.0937, 0.549], ["O", "8f", 0.063, 0.1999, 0.1807], ["O", "8f", 0.073, 0.1781, 0.8995], ["O", "8f", 0.0795, 0.059, 0.5741], ["O", "8f", 0.187, 0.1956, 0.1605], ["S", "8f", 0.1075, 0.2213, 0.0756], ["S", "8f", 0.1534, 0.1274, 0.6678], ["F", "8f", 0.0385, 0.4229, 0.9293], ["F", "8f", 0.1113, 0.4422, 0.1975], ["F", "8f", 0.1595, 0.4259, 1.0025]], "relaxed_in": "r²SCAN+rVV10", "before_relaxation": {"source": "a measured one from the Crystallography Open Database", "space_group": "C2/c", "cell": {"a": 19.813, "b": 11.577, "c": 8.422, "beta": 111.85}, "sites": [["Sr", "4e", 0, 0.0075, 0.25], ["H", "8f", 0.1089, 0.3048, 0.6709], ["H", "8f", 0.1128, 0.2769, 0.4884], ["H", "8f", 0.1855, 0.1026, 0.4329], ["H", "8f", 0.1853, 0.309, 0.6471], ["H", "8f", 0.2188, 0.002, 0.0628], ["H", "8f", 0.2439, 0.3771, 0.3976], ["C", "8f", 0.0915, 0.3742, 0.0481], ["C", "8f", 0.1383, 0.2696, 0.6125], ["C", "8f", 0.2097, 0.0814, 0.5535], ["O", "8f", 0.0654, 0.1859, 0.1873], ["O", "8f", 0.0723, 0.1714, 0.9051], ["O", "8f", 0.0786, 0.06, 0.5718], ["O", "8f", 0.1829, 0.2033, 0.1608], ["S", "8f", 0.1048, 0.2165, 0.0798], ["S", "8f", 0.1525, 0.1198, 0.6688], ["F", "8f", 0.023, 0.3975, 0.9478], ["F", "8f", 0.1074, 0.4264, 0.1976], ["F", "8f", 0.1338, 0.4158, 0.9719]]}}, "notes_on_the_results": {"notes": ["DFT reaches this structure both by itself and after a learned potential has taken the relaxation's first steps. No distortion of lower symmetry was looked for, except any that an order of spins or orbitals brings, so the crystal may be unstable against one.", "The crystal's relaxation moved far from the starting structure.", "Its volume ends 8% smaller than in the measured structure from which it began. The calculation leaves out thermal and zero-point expansion.", "Through its 8 O, Sr shares edges with 2 Sr, and corners with 8 S. Through its 3 O, S1 shares corners with 2 Sr. Through its 1 O, S2 shares corners with 2 Sr. That count leaves out C and F.", "The strongest bonds, judged by their lengths, form chains, and the shortest contact between those is H–O at 2.38 Å. Between atoms other than H it is F–F at 2.78 Å.", "The formation energy is relative to fcc Sr (ferromagnetic in r²SCAN+rVV10, unlike the real metal; the moments lower that metal by about 8 meV per Sr atom), H₂ molecules, graphite, O₂ molecules, orthorhombic S₈ and F₂ molecules.", "No moments survive from a start with parallel spins.", "The band gap is direct, at the zone-boundary point k = (1, 0, 0). Here k is in the reciprocal axes of the conventional cell."]}, "run_times": {"relaxation_and_ground_state": ["The learned potential PET-MAD, first guess at the structure, which DFT may not use (74 atoms): 25 s on 4 vCPUs (Intel Xeon).", "r²SCAN+rVV10 single point, 2 runs (74 atoms, 12 k-points, spin-polarised): 18 to 19 s each on 16 vCPUs (AMD EPYC).", "r²SCAN+rVV10 relaxation, 3 runs (74 atoms): from 23 s (9 k-points, 11 steps) to 45 s (12 k-points, 13 steps) on 16 vCPUs (AMD EPYC), summing to 91 s.", "r²SCAN+rVV10 single point with band energies, 2 runs (74 atoms, 12 k-points): 10 s (bands at 5 k-points) and 28 s (bands at 50 k-points) on 16 vCPUs (AMD EPYC).", "Together these used 46 vCPU-minutes."]}}